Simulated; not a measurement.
{"formula": "Mo", "space_group": "Im-3m", "property": "the elastic constants, and the bulk, shear and Young's moduli, in HSE06+D3", "method": {"name": "small strains in HSE06, starting from the crystal as relaxed in HSE06+D3", "program": "dft", "run_in": "HSE06+D3", "as_run": ["The DFT code strained the relaxed crystal in HSE06+D3. Its stresses are corrected for a coarse k-mesh by runs of r²SCAN+rVV10. r²SCAN has next to no gap there, so that correction is rough."], "in_general": "The crystal is relaxed in HSE06, with D3 dispersion if its ground state is in HSE06+D3 or has layers, chains or molecules, and strained slightly along each independent direction, in its magnetic order. Each cell's atoms are relaxed on a coarse k-mesh, and r²SCAN's change of stress on a fine one corrects for that, except in magnetic, correlated or nearly gapless insulators. The moduli are Hill's means at 0 K. The DFT code relaxes the crystal and each strained cell's atoms, and gives the stresses. Our own scripts combine them and fit the constants."}, "caution": "Some of these results are doubtful; see the notes after them.", "values": {"bulk_modulus_in_HSE06+D3_in_GPa": 313, "shear_modulus_in_HSE06+D3_in_GPa": 160, "Young's_modulus_in_HSE06+D3_in_GPa": 410}, "structure": {"cell": {"a": 3.099}, "sites": [["Mo", "2a", 0, 0, 0]], "relaxed_in": "HSE06+D3", "starting_structure": "a measured one from the Crystallography Open Database"}, "notes_on_the_results": {"notes": ["The DFT code strained the relaxed crystal in HSE06+D3. Its stresses are corrected for a coarse k-mesh by runs of r²SCAN+rVV10. r²SCAN has next to no gap there, so that correction is rough.", "Elastic constants in GPa (atoms relaxed under strains of about 2%): C₁₁ = 588, C₁₂ = 176, C₄₄ = 135.", "A polycrystal, by Hill's mean: bulk modulus 313 GPa, shear modulus 160 GPa, Young's modulus 410 GPa, Poisson's ratio 0.28.", "With 4,913 k-points on the coarse mesh in place of 3,375, the bulk and shear moduli are 314 and 161 GPa, and single strains' stiffnesses move by up to 2%.", "Held at the hybrid's lattice and not its own, and with its atoms relaxed, r²SCAN+rVV10 gives a bulk modulus of 332 GPa and a shear modulus of 147 GPa."], "on_the_method": {"caveats": ["With 4,913 k-points on the coarse mesh in place of 3,375, the bulk and shear moduli are 314 and 161 GPa, and single strains' stiffnesses move by up to 2%."]}}, "run_times": {"this_calculation": ["r²SCAN+rVV10 relaxation in a fixed cell for the elastic constants (1 atom, 30×30×30 k-mesh, 1 step): 4 s on 4 vCPUs (AMD EPYC).", "r²SCAN+rVV10 relaxation in a fixed cell for the elastic constants, 2 runs (1 atom, 30×30×30 k-mesh, 1 step): 6 to 8 s each on 16 vCPUs.", "HSE06+D3 relaxation in a fixed cell for the elastic constants, 2 runs (1 atom, 15×15×15 k-mesh, 1 step): 38 to 55 s each on 16 vCPUs (AMD EPYC).", "r²SCAN+rVV10 single point for the elastic constants, 6 runs (1 atom): from 2 s (15×15×15 k-mesh) to 9 s (30×30×30 k-mesh) on 4 vCPUs, summing to 33 s.", "HSE06+D3 single point for the elastic constants, 2 runs (1 atom, 17×17×17 k-mesh): 2.7 min each on 16 vCPUs (AMD EPYC).", "Together these used 2.0 vCPU-hours."]}}